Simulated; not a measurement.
{"formula": "Ca2Au3Ga4Al", "space_group": "P-4m2", "property": "plasma frequency and Fermi velocity", "method": {"name": "r²SCAN", "program": "The DFT code and BoltzTraP2 26.3.1", "known_error": "In our tests on 28 metals, its plasma frequencies missed the measured ones by 13% in the median and were mostly too high, most of all in the magnets Fe and FeSn, at 1.7 and 2.6 times the measured."}, "notes": ["BoltzTraP2 interpolated the bands from 654 irreducible k-points. The sums over the Fermi surface are at 300 K, without spin–orbit coupling. The plasma frequency is Drude's, unscreened. All electrons are taken to have one mean free path λ, which isn't calculated. Correlations that make electrons heavier are left out."], "structure": {"cell": {"a": 4.184, "c": 11.35}, "sites": [["Ca", "2g", 0, 0.5, 0.2485], ["Au", "1a", 0, 0, 0], ["Au", "2g", 0, 0.5, 0.6389], ["Ga", "1c", 0.5, 0.5, 0.5], ["Ga", "1d", 0, 0, 0.5], ["Ga", "2g", 0, 0.5, 0.8608], ["Al", "1b", 0.5, 0.5, 0]], "relaxed_in": "r²SCAN", "starting_structure": "a calculated one from the Alexandria database"}, "values": {"plasma_frequency_eV": 5.77, "rms_fermi_velocity_1e5_m_per_s": 8.18, "resistivity_times_mean_free_path_1e-16_ohm_m2": 12.3, "lowest_plasma_frequency_eV": 5.0, "highest_plasma_frequency_eV": 6.12, "resistivity_times_mean_free_path_along_best_axis_1e-16_ohm_m2": 10.7, "resistivity_times_mean_free_path_along_worst_axis_1e-16_ohm_m2": 17.4}, "ground_state": {"method": "r²SCAN", "program": "dft", "energy_above_hull_meV_per_atom": 21, "magnetic_order": "none"}, "notes_on_the_results": {"notes": ["The plasma frequency is 6.12 eV in the ab plane and 5.00 along c, with a root mean square of 5.77. On their own k-mesh, these sums have 0.38 states per eV and atom at the Fermi level.", "The resistivity times λ is 10.7 × 10⁻¹⁶ Ω m² in the ab plane and 17.4 along c, with a harmonic mean of 12.3."]}, "run_times": {"this_property": ["r²SCAN single point with band energies (10 atoms, 256 k-points, bands at 50 k-points): 26 s on 4 vCPUs (AMD EPYC).", "r²SCAN single point with band energies, 6 runs (10 atoms, 256 k-points): from 15 s (bands at 105 k-points) to 34 s (bands at 320 k-points) on 16 vCPUs (AMD EPYC), summing to 2.5 min.", "BoltzTraP2, band interpolation and Boltzmann transport, 4 runs (10 atoms, 7 bands): from 7 s (50 irreducible k-points) to 11 s (654 irreducible k-points) on 4 vCPUs (Intel Xeon), summing to 35 s.", "Together these used 45 vCPU-minutes."]}}